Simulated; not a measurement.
{"fragment": "cyclo[C(CH2CH3)(O)CHCHCHCH]", "formula": "C7H9O", "face": "Ir(211)", "about": "Part of a network of reactions for the thermal atomic layer deposition of Ir on itself. The slab was cut from the crystal at rev-vdW-DF2's lattice (a = 3.859 Å), and is 8.5 Å thick, with its lowest 50% of atoms held. It has (111) terraces three atoms wide, between (100) steps. In rev-vdW-DF2's tests of this slab with Cl, CO and an adatom, a finer k-mesh than the energies' moved an energy of adsorption by up to 0.008 eV (0.4%), a wider cell (where the site was the same) by 0.009 eV (0.5%), and more held layers by 0.02 eV (1.2%), where the percentages are of those energies' mean size.", "method": "Plane-wave PAW DFT. rev-vdW-DF2 made the structures and vibrations, from starts that learned potentials proposed, and r²SCAN+rVV10, optB88-vdW and RPBE are single points on those structures. optB88-vdW is close kin to rev-vdW-DF2, so their agreement shows little, and RPBE has no dispersion, so it binds large fragments too weakly. A star marks what is adsorbed. Each fragment is alone in its cell on a clean face, where a film that grows is crowded and rough. Energies are electronic, with no zero-point energy unless they say so. The slab is Ir72, with its lowest 36 atoms held, in a cell of 1.09 nm² by 27.5 Å, with a dipole correction. Its k-mesh is 2×2 shifted for structures and 3×3 shifted for energies, which are extrapolated from a Gaussian smearing of 0.2 eV. Each energy had a search for lower electronic states. rev-vdW-DF2's also tested for a magnet, and the other methods have spin only where it found one. Free molecules and solids were relaxed in rev-vdW-DF2 too, in cells and meshes of their own, and each method has one cutoff for them and the slab. Atoms count as bonded within 1.22 times the sum of their covalent radii plus 0.1 Å, and hollows of different stacking aren't told apart. Wavenumbers are with the slab held still, so by the reduced mass the stretch of a bond to one of its atoms is too low, by up to about half where that atom is much the lighter.", "search": "The learned potential PET-MAD relaxed 112 starts, which were made by docking it at random sites. It then tried 96 changes to the lowest. Another learned potential relaxed 144 more starts. DFT relaxed 3 of the proposed structures.", "known_errors": ["Against 9 binding energies of H, O and small molecules on Ru, Rh and Ir, derived from measurements, the mean absolute error was 0.33 eV (29% of the mean size) in rev-vdW-DF2, 0.49 (43%) in r²SCAN+rVV10, 0.33 (29%) in optB88-vdW and 0.29 (25%) in RPBE. In rev-vdW-DF2, all of them were too strong. RPBE's error is mostly that of NH₃ and two alkanes, which it binds too weakly or not at all. In rev-vdW-DF2, 7 differences between them of over 0.2 eV (0.61 on average) were 25% off, and 100% had the right sign. So rev-vdW-DF2 missed our pass mark (0.2 eV and 25%, with differences under 50% off and 85% right in sign). Trends between faces are barely tested. No measured case had a halogen, a precursor or a large ligand, or was on Mo or a compound.", "A random 75 early fragments were searched again, about three times as hard and from another seed. In rev-vdW-DF2 that found a state over 0.1 eV lower (3% of a mean formation energy) in 6 of them, by at most 0.8 eV. The larger ones among them had had about 50 to 65 starts on PET-MAD, where later ones have 112."], "first_starts_that_became_something_else_on_PET-MAD": {"CH3CH2C(O)CHCHCHCH*": 7, "[CH3][CH2][C]12[CH][CH][CH][CH]1[O]2*": 7, "cyclo[C(CH2CH3)(O)CHCCHCH]* + H*": 4, "[CH3][CH2][C]12[CH][C][CH][CH]1[O]2* + H*": 3, "others": 2}, "formation_energy_eV": {"reaction": "7 CH4(g) + H2O(g) → cyclo[C(CH2CH3)(O)CHCHCHCH]* + 10.5 H2(g)", "rev-vdW-DF2": 4.8, "r²SCAN+rVV10": 5.35, "optB88-vdW": 4.83, "RPBE": 7.42, "range": "2.62 eV, 47% of their mean size (0.55 eV without RPBE)", "signs": "agree"}, "in_rev-vdW-DF2": {"bonded": "O to 1 Ir; C to 1 Ir (×4)", "bonds_to_the_slab_Å": {"O9–Ir(s)": [1.99], "C10–Ir(s)": [2.14], "C12–Ir(s)": [2.19], "C14–Ir(s)": [2.19], "C16–Ir(s)": [2.13]}, "own_bonds_Å": {"C1–C5": 1.53, "C5–C8": 1.54, "C8–O9": 1.42, "C8–C10": 1.54, "C10–C12": 1.43, "C12–C14": 1.48, "C8–C16": 1.54, "C14–C16": 1.44}, "bader_charge_e": -0.48, "bader_charges_e": {"C1": 0.03, "C5": 0.05, "C8": 0.53, "O9": -0.91, "C10": -0.11, "C12": -0.09, "C14": -0.09, "C16": -0.11}, "work_function_eV": {"clean": 5.53, "with_it": 4.73}, "d_band_centre_of_the_bonded_atoms_when_clean_eV": -2.03, "largest_move_of_a_slab_atom_Å": 0.08, "wavenumbers_cm-1": "72 91 121 134 149 180 255 287 350 390 447 472 533 598 605 662 728 764 779 802 811 885 908 934 938 963 983 1031 1035 1067 1097 1133 1212 1257 1295 1301 1306 1358 1363 1419 1445 1453 2924 2950 2963 3008 3025 3066 3075 3087 3098", "poses_and_their_eV_above_it_on_the_structures_mesh": [["O to 1 Ir; C to 1 Ir (×4)", 0.0], ["O to 1 Ir; C to 1 Ir (×4)", 0.03], ["O to 2 Ir; C to 1 Ir (×4)", 0.59]], "structure_Å": "C1 0.00 0.00 3.83; H2 -0.52 -0.60 3.07; H3 1.07 -0.25 3.78; H4 -0.36 -0.31 4.82; C5 -0.26 1.49 3.61; H6 -1.33 1.70 3.72; H7 0.27 2.10 4.37; C8 0.17 1.99 2.22; O9 -0.51 1.18 1.28; C10 -0.15 3.49 2.07; H11 -1.08 3.87 2.51; C12 1.06 4.26 2.03; H13 1.16 5.30 2.34; C14 2.21 3.32 2.03; H15 3.21 3.63 2.34; C16 1.71 1.98 2.07; H17 2.27 1.15 2.50; Ir(s) -0.20 1.54 -0.65; Ir(s) 0.13 4.15 0.06; Ir(s) 2.28 2.39 0.05"}, "run_times": ["a search for a fragment's poses with the learned potential PET-MAD (89 atoms): 672 s on 16 vCPUs (AMD EPYC).", "relaxations with a learned potential, and not DFT (89 atoms): 22 s on one shared H100.", "rev-vdW-DF2 relaxation of a slab, 4 runs (72 to 89 atoms): 37 to 195 s each on 16 vCPUs (AMD EPYC, Intel Xeon).", "rev-vdW-DF2 single point on a slab, with a search for lower electronic states, 3 runs (72 to 89 atoms): 43 to 546 s each on 16 vCPUs (AMD EPYC).", "r²SCAN+rVV10 single point on a slab, with a search for lower electronic states, 2 runs (72 to 89 atoms): 254 to 302 s each on 16 vCPUs (AMD EPYC).", "optB88-vdW single point on a slab, with a search for lower electronic states, 2 runs (72 to 89 atoms): 74 to 76 s each on 16 vCPUs (AMD EPYC).", "RPBE single point on a slab, with a search for lower electronic states, 2 runs (72 to 89 atoms): 53 to 67 s each on 16 vCPUs (AMD EPYC).", "rev-vdW-DF2 force constants of an adsorbate by finite differences in the DFT code, 3 runs (89 atoms): 668 to 1,992 s each on 16 vCPUs (AMD EPYC, Intel Xeon)."]}